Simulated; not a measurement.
{"formula": "Ac4CoBr5", "space_group": "Immm", "property": "orbital make-up of the electronic states", "method": {"name": "r²SCAN+rVV10, with Löwdin's projections of the states", "program": "our DFT code", "known_error": "In our tests on 61 crystals, our DFT code and VASP agreed within 0.05 eV on a centre and 1 point on a share nine times in ten, but another choice of orbitals often changes a share by 10 to 60% of itself, and typically moves a centre by 0.1 eV, or by 0.3 for an early metal's d and 0.7 for a metal's p."}, "notes": ["Our DFT code projects the states on free atoms' orbitals, made orthogonal by Löwdin's method, and our own script averages over energy, so counts and shares are approximate.", "A shell's centre is the mean energy of the middle 80% of its filled states, over all its element's atoms, and its marks are the means around their 10% and 90% points. Its count includes its share of the bonds, so a formally empty shell has one too.", "Energies are from the Fermi level, and states are counted down to −12 eV, or −17 for Ac 6d and Br 4p. A shell may have gaps between its marks, so its centre is a mean and needn't be a level. Weight in a distant band can pull a mark far out, and the centre too.", "Densities of states are of both spins, and are converged to about 5%, except beside narrow peaks and in dips. Those at the Fermi level are averaged over about 0.1 eV, so beside a steep edge they take in its tail.", "The rest of the states lies in shells that aren't named, such as most elements' outer s, or in no orbital, as between the atoms. Most metals' empty p shells aren't projected on, so their neighbours' counts and shares take in part of that weight.", "The d shell of Ac is wide enough to take in part of the neighbours' states, so its weight in the filled states and at the Fermi level can be too high.", "The f shell of Ac is empty in the free atom, so its count is mixed in from other states, and its weight in the filled states and at the Fermi level depends much on the projection.", "These states are calculated without spin–orbit coupling, which would split Br 4p.", "The remaining notes are on the crystal's structure and ground state.", "Without a U, r²SCAN+rVV10 can turn an insulating oxide or halide with moments into a metal.", "r²SCAN+rVV10 can give a metal moments that are too large, or that the real one lacks, and can choose the wrong order."], "caution": "The crystal's structure or ground state is in some doubt; see the notes after the results.", "structure": {"cell": {"a": 4.272, "b": 8.834, "c": 18.276}, "sites": [["Co", "2a", 0, 0, 0], ["Ac", "4h", 0, 0.2805, 0.5], ["Ac", "4i", 0, 0, 0.1646], ["Br", "2d", 0.5, 0, 0.5], ["Br", "8l", 0, 0.2225, 0.3281]], "relaxed_in": "r²SCAN+rVV10", "starting_structure": "a calculated one from the Alexandria database"}, "values": {"filled_shells": {"Co 3d": {"electrons_per_atom": 7.8, "centre_eV": -1.77, "lower_mark_eV": -2.5, "upper_mark_eV": -1.2}, "Ac 6d": {"electrons_per_atom": 1.9, "centre_eV": -2.59, "lower_mark_eV": -6.5, "upper_mark_eV": -0.4}, "Ac 5f": {"electrons_per_atom": 0.3, "centre_eV": -3.25, "lower_mark_eV": -5.9, "upper_mark_eV": -0.6}, "Br 4p": {"electrons_per_atom": 5.3, "centre_eV": -5.29, "lower_mark_eV": -6.2, "upper_mark_eV": -4.5}}, "states_at_the_fermi_level_per_eV_per_atom": 0.27, "mean_states_per_eV_per_atom_in_ranges_from_the_fermi_level": {"−1.5 to 0 eV": 0.6, "−0.3 to 0 eV": 0.27, "0 to 0.3 eV": 0.21, "0 to 1.5 eV": 0.55}, "shares_at_the_fermi_level_percent": {"Ac 6d": 65, "Co 3d": 9, "Br 4p": 7, "Ac 5f": 5, "the rest": 15}, "states_at_the_fermi_level_per_eV_per_atom_of_its_element": {"Co 3d": 0.24, "Ac 6d": 0.44, "Ac 5f": 0.037, "Br 4p": 0.035}}, "ground_state": {"method": "r²SCAN+rVV10", "program": "our DFT code", "energy_above_hull_meV_per_atom": 54, "magnetic_order": "antiferromagnetic"}, "notes_on_the_results": {"notes": ["Within 1.5 eV of the Fermi level the density of states, per eV and atom and averaged over about 0.1 eV, is highest (1.49) at −1.30 eV. It stays above half of that from −1.48 to −1.12 eV. Within 1.5 eV of the Fermi level it is lowest (0.21) at +0.20 eV.", "The remaining notes are on the crystal's structure and ground state.", "The crystal's relaxation moved far from the starting structure.", "The crystal's relaxation began in space group C2/m with 10 atoms in the primitive cell, and ended within 0.03 Å of the higher symmetry of space group Immm."]}, "run_times": {"this_property": ["Our DFT code, r²SCAN+rVV10 single point with density of states (20 atoms, 5×5×5 k-mesh, 10×10×10 k-mesh for the density of states, spin-polarised): 13 min on 16 vCPUs (Intel Xeon)."]}}